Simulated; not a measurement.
{"formula": "Ag3CuS2", "space_group": "I4_1/amd", "property": "relaxed structure and ground state", "method": {"name": "revPBE+D3", "program": "dft", "in_general": "The crystal is relaxed with density functional theory in a plane-wave PAW code, using revPBE+D3, with spin. That is revPBE, a GGA functional, with the D3(BJ) correction for dispersion forces. DFT starts from a learned potential's guess (PET-MAD or PET-OMat) where that lies near the starting structure, and from the starting structure too where the guess goes far. A few collinear magnetic orders are tried wherever a moment survives, and the relaxation keeps the starting symmetry unless such an order lowers it. All this is at 0 K, for perfectly ordered crystals, without zero-point energy, spin–orbit coupling or a Hubbard U."}, "values": {"volume_Å3_per_atom": 16.81, "density_g_per_cm3": 7.43, "formation_energy_eV_per_atom": -0.038, "band_gap_eV": 0.0, "magnetic_order": "none"}, "structure": {"origin_choice": 2, "cell": {"a": 8.028, "c": 12.517}, "sites": [["Ag", "8c", 0, 0, 0], ["Ag", "16g", 0.3167, 0.5667, 0.875], ["Cu", "8e", 0, 0.25, 0.2196], ["S", "16h", 0, -0.0201, 0.216]], "relaxed_in": "revPBE+D3", "starting_structure": "a measured one from the Crystallography Open Database", "before_relaxation": {"space_group": "I4_1/amd", "origin_choice": 2, "cell": {"a": 8.671, "c": 11.757}, "sites": [["Ag", "8c", 0, 0, 0], ["Ag", "16g", 0.3119, 0.5619, 0.875], ["Cu", "8e", 0, 0.25, 0.2153], ["S", "16h", 0, 0.001, 0.2125]]}}, "measured": ["Measured at an unlisted temperature: a = 8.671 Å and c = 11.757 Å (Baker et al., Australian Journal of Chemistry, 1992; COD 9012598). The relaxed volume is 8.7% smaller. In the measured cell, the relaxed fractional coordinates put every atom within 0.19 Å of its measured place."], "notes_on_the_results": {"notes": ["Relaxed Ag₃CuS₂: space group I4_1/amd, 24 atoms in the primitive cell, 16.81 Å³ per atom, 7.43 g/cm³", "Neighbours: Ag1 has 6 S (2 at 2.71 and 4 at 2.76 Å) and 4 Ag at 3.03 Å [AgS₆ octahedron, angles 79 to 101°]. Ag2 has 4 S (2 at 2.57 and 2 at 2.87 Å), 4 Cu (2 at 2.85 and 2 at 3.17 Å) and 6 Ag (2 at 2.94, 2 at 3.03 and 2 at 3.31 Å). Cu has 2 S at 2.17 Å (178° apart) and 8 Ag (4 at 2.85 and 4 at 3.17 Å). S has 1 Cu at 2.17 Å and 7 Ag at 2.57 to 2.87 Å. The shortest Cu–Cu distance is 3.89 Å.", "Formation energy: −0.038 eV per atom, from fcc Ag (space group Fm-3m), fcc Cu (space group Fm-3m) and orthorhombic S₈ (space group Fddd).", "Magnetism: no moments. No lower state came from starting with parallel spins.", "Band gap (revPBE+D3): none, or under 0.05 eV, as the valence and conduction bands touch or nearly do. The density of states at the Fermi level, averaged over about 0.1 eV, is under 0.02 per eV per atom."]}, "run_times": {"this_calculation": ["revPBE+D3 single point, 5 runs (24 atoms): from 11 s (3×3×3 k-mesh, spin-polarised) to 77 s (6×6×6 k-mesh) on 4 vCPUs, summing to 3.2 min.", "revPBE+D3 relaxation, 2 runs (24 atoms): 7 s (5×5×5 k-mesh, 2 steps) and 10 s (75 k-points, 8 steps) on 16 vCPUs (AMD EPYC).", "revPBE+D3 single point with band energies, 2 runs (24 atoms, 5×5×5 k-mesh): 11 s (bands at 59 k-points) and 26 s (bands at 201 k-points) on 16 vCPUs (AMD EPYC).", "revPBE+D3 single point with band energies, 2 runs (24 atoms, 5×5×5 k-mesh): 28 s (bands at 10 k-points) and 29 s (bands at 18 k-points) on 4 vCPUs (Intel Xeon).", "s-dftd3, D3 dispersion energies at several volumes (24 atoms): 2 s on 4 vCPUs (AMD EPYC).", "Together these used 31 vCPU-minutes."]}}